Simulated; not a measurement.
{"material": "amorphous In₀.₆La₀.₄O₁.₅ on GaN", "family": "amorphous insulators on GaN and silicon carbide", "design": {"channel": "GaN", "host": "In", "guest": "La", "share": 0.4, "nitrogen": 0}, "what": "one periodic stack of amorphous In₀.₆La₀.₄O₁.₅ and GaN(0001), with two interfaces", "formula": "Ga120In26La18H18N120O75", "method": "Quenched from the melt with the learned potential PET-MAD, and partly relaxed in r²SCAN with the channel's inner planes held. The barriers use this stack's line-up, HSE06 edges for the channel, and dielectric-dependent PBE0 edges for the vibrating glass. The channel is two mirrored halves, whose backs are capped with hydrogen and face each other across a gap.", "check_against_measurements": {"summary": "Barriers for holes were compared with 18 photoemission values from three groups, mostly of simple oxides on GaN. A change of insulator within one group's values was 0.63 eV off, against 1.03 eV for predicting no change, but among the metal oxides alone it was hardly better than predicting no change. Barriers for electrons failed the same check (1.6 eV off, no better than no change), and oxynitrides, the interface's own dipole and the other properties are unchecked.", "properties": {"barrier for holes": {"bar": "missed, with an error in a change of 0.63 eV, where 0.5 was allowed and predicting no change gives 1.03", "least_change_taken_as_resolved": "0.65 eV"}}, "failed": {"barrier for electrons": "an error in a change of 1.63 eV, against a bar of 0.50 and 1.60 for predicting no change"}}, "known_limit": "Against 12 measured cases on GaN and SiC, ten of this method's conduction edges were within about 0.8 eV, as often high as low. MgO's was about 3 eV too low, and that of an oxide of Al and Ti 1.5 eV too high. So a change in the barrier for electrons between insulators was no better than predicting none.", "caveats": ["By our own rule, a cell is partly crystallised if its cations' strongest Bragg peak is over half a perfect crystal's. Glassy ones have 0.15 to 0.4 of it, and some lie between.", "The hybrid's gaps of these glasses can miss those of real films by about 2 eV either way. Silica's is 9.9 eV against a measured 8.9 (Afanas'ev and Stesmans, 2000), and MgO's barriers on GaN are 2.3 eV for holes and 0.1 for electrons, against a measured 1.2 and 2.8 (Supardan and colleagues, 2019)."], "quench_ps": 13.8, "partly_crystallised": false, "strongest_bragg_peak_of_the_cations": 0.179, "barriers_ev": {"electrons": -0.325, "holes": 0.738}, "r2scan_gap_at_one_k_point_ev": 2.225, "largest_force_left_ev_angstrom": 0.066, "structure_from_learned_potential": {"lattice_angstrom": [[9.567, 5.524, 0.0], [-9.567, 5.524, 0.0], [0.0, 0.0, 47.772]], "sites_fractional": [["Ga", 0.0005, 0.5004, 0.5879], ["Ga", 0.1678, 0.8336, 0.5885], ["Ga", 0.9958, 0.9946, 0.5867], ["Ga", 0.1729, 0.3307, 0.5861], ["Ga", 0.3335, 0.6586, 0.5881], ["Ga", 0.3329, 0.1664, 0.5855], ["Ga", 0.5054, 0.4954, 0.5846], ["Ga", 0.6643, 0.8317, 0.5885], ["Ga", 0.5009, 0.0, 0.5863], ["Ga", 0.6664, 0.3284, 0.5852], ["Ga", 0.835, 0.6643, 0.588], ["Ga", 0.8341, 0.1642, 0.5901], ["N", 0.1695, 0.6661, 0.5753], ["N", 0.3329, 0.9977, 0.5738], ["N", 0.1635, 0.1615, 0.5732], ["N", 0.3374, 0.498, 0.5732], ["N", 0.4966, 0.8292, 0.5747], ["N", 0.5005, 0.3273, 0.5717], ["N", 0.6707, 0.6687, 0.5741], ["N", 0.83, 0.9982, 0.5746], ["N", 0.6702, 0.1627, 0.5736], ["N", 0.8344, 0.4981, 0.5739], ["N", 0.0006, 0.8291, 0.5738], ["N", 0.0025, 0.3327, 0.5755], ["Ga", 0.1672, 0.6669, 0.5336], ["Ga", 0.333, 0.9993, 0.533], ["Ga", 0.166, 0.1657, 0.5326], ["Ga", 0.3337, 0.5001, 0.5325], ["Ga", 0.4997, 0.8325, 0.5334], ["Ga", 0.5, 0.3322, 0.5318], ["Ga", 0.6681, 0.668, 0.5331], ["Ga", 0.8326, 0.0002, 0.5336], ["Ga", 0.6678, 0.1659, 0.5329], ["Ga", 0.8338, 0.5003, 0.533], ["Ga", 0.0002, 0.8326, 0.5332], ["Ga", 0.9995, 0.3328, 0.5338], ["N", 0.0, 0.5, 0.5196], ["N", 0.1667, 0.8333, 0.5196], ["N", 0.0, 0.0, 0.5196], ["N", 0.1667, 0.3333, 0.5196], ["N", 0.3333, 0.6667, 0.5196], ["N", 0.3333, 0.1667, 0.5196], ["N", 0.5, 0.5, 0.5196], ["N", 0.6667, 0.8333, 0.5196], ["N", 0.5, 0.0, 0.5196], ["N", 0.6667, 0.3333, 0.5196], ["N", 0.8333, 0.6667, 0.5196], ["N", 0.8333, 0.1667, 0.5196], ["Ga", 0.0, 0.5, 0.4786], ["Ga", 0.1667, 0.8333, 0.4786], ["Ga", 0.0, 0.0, 0.4786], ["Ga", 0.1667, 0.3333, 0.4786], ["Ga", 0.3333, 0.6667, 0.4786], ["Ga", 0.3333, 0.1667, 0.4786], ["Ga", 0.5, 0.5, 0.4786], ["Ga", 0.6667, 0.8333, 0.4786], ["Ga", 0.5, 0.0, 0.4786], ["Ga", 0.6667, 0.3333, 0.4786], ["Ga", 0.8333, 0.6667, 0.4786], ["Ga", 0.8333, 0.1667, 0.4786], ["N", 0.1667, 0.6667, 0.4652], ["N", 0.3333, 1.0, 0.4652], ["N", 0.1667, 0.1667, 0.4652], ["N", 0.3333, 0.5, 0.4652], ["N", 0.5, 0.8333, 0.4652], ["N", 0.5, 0.3333, 0.4652], ["N", 0.6667, 0.6667, 0.4652], ["N", 0.8333, 1.0, 0.4652], ["N", 0.6667, 0.1667, 0.4652], ["N", 0.8333, 0.5, 0.4652], ["N", 0.0, 0.8333, 0.4652], ["N", 1.0, 0.3333, 0.4652], ["Ga", 0.1667, 0.6667, 0.4242], ["Ga", 0.3333, 1.0, 0.4242], ["Ga", 0.1667, 0.1667, 0.4242], ["Ga", 0.3333, 0.5, 0.4242], ["Ga", 0.5, 0.8333, 0.4242], ["Ga", 0.5, 0.3333, 0.4242], ["Ga", 0.6667, 0.6667, 0.4242], ["Ga", 0.8333, 1.0, 0.4242], ["Ga", 0.6667, 0.1667, 0.4242], ["Ga", 0.8333, 0.5, 0.4242], ["Ga", 0.0, 0.8333, 0.4242], ["Ga", 1.0, 0.3333, 0.4242], ["N", 0.0, 0.5, 0.4108], ["N", 0.1667, 0.8333, 0.4108], ["N", 0.0, 0.0, 0.4108], ["N", 0.1667, 0.3333, 0.4108], ["N", 0.3333, 0.6667, 0.4108], ["N", 0.3333, 0.1667, 0.4108], ["N", 0.5, 0.5, 0.4108], ["N", 0.6667, 0.8333, 0.4108], ["N", 0.5, 0.0, 0.4108], ["N", 0.6667, 0.3333, 0.4108], ["N", 0.8333, 0.6667, 0.4108], ["N", 0.8333, 0.1667, 0.4108], ["Ga", 0.0, 0.5, 0.3699], ["Ga", 0.1667, 0.8333, 0.3699], ["Ga", 0.0, 0.0, 0.3699], ["Ga", 0.1667, 0.3333, 0.3699], ["Ga", 0.3333, 0.6667, 0.3699], ["Ga", 0.3333, 0.1667, 0.3699], ["Ga", 0.5, 0.5, 0.3699], ["Ga", 0.6667, 0.8333, 0.3699], ["Ga", 0.5, 0.0, 0.3699], ["Ga", 0.6667, 0.3333, 0.3699], ["Ga", 0.8333, 0.6667, 0.3699], ["Ga", 0.8333, 0.1667, 0.3699], ["N", 0.1667, 0.6667, 0.3565], ["N", 0.3333, 1.0, 0.3565], ["N", 0.1667, 0.1667, 0.3565], ["N", 0.3333, 0.5, 0.3565], ["N", 0.5, 0.8333, 0.3565], ["N", 0.5, 0.3333, 0.3565], ["N", 0.6667, 0.6667, 0.3565], ["N", 0.8333, 1.0, 0.3565], ["N", 0.6667, 0.1667, 0.3565], ["N", 0.8333, 0.5, 0.3565], ["N", 0.0, 0.8333, 0.3565], ["N", 1.0, 0.3333, 0.3565], ["H", 0.3333, 1.0, 0.3351], ["H", 0.1667, 0.1667, 0.3351], ["H", 0.3333, 0.5, 0.3351], ["H", 0.5, 0.8333, 0.3351], ["H", 0.6667, 0.6667, 0.3351], ["H", 0.6667, 0.1667, 0.3351], ["H", 0.8333, 0.5, 0.3351], ["H", 0.0, 0.8333, 0.3351], ["H", 1.0, 0.3333, 0.3351], ["Ga", 0.0055, 0.5079, 0.9983], ["Ga", 0.1684, 0.835, 0.9999], ["Ga", 0.9991, 0.9985, 0.0002], ["Ga", 0.1676, 0.3355, 0.0069], ["Ga", 0.3351, 0.6654, 0.0003], ["Ga", 0.3389, 0.1682, 0.0015], ["Ga", 0.5043, 0.5006, 0.0003], ["Ga", 0.6701, 0.8357, 0.9989], ["Ga", 0.5034, 0.0017, 0.9999], ["Ga", 0.6674, 0.3338, 1.0], ["Ga", 0.8376, 0.6708, 0.9995], ["Ga", 0.8342, 0.167, 0.9989], ["N", 0.1699, 0.6683, 0.0136], ["N", 0.336, 0.0, 0.0138], ["N", 0.1677, 0.1674, 0.0133], ["N", 0.3364, 0.4999, 0.014], ["N", 0.5023, 0.8336, 0.013], ["N", 0.5034, 0.335, 0.0143], ["N", 0.67, 0.6694, 0.0132], ["N", 0.8359, 0.0033, 0.0135], ["N", 0.6689, 0.1682, 0.0133], ["N", 0.8356, 0.5019, 0.0127], ["N", 0.0027, 0.8352, 0.0137], ["N", 0.0006, 0.3368, 0.0127], ["Ga", 0.1669, 0.6668, 0.0541], ["Ga", 0.3338, 0.9991, 0.0544], ["Ga", 0.1666, 0.165, 0.0551], ["Ga", 0.3356, 0.5019, 0.0553], ["Ga", 0.5009, 0.8338, 0.0539], ["Ga", 0.5011, 0.3339, 0.0547], ["Ga", 0.6679, 0.6678, 0.054], ["Ga", 0.8332, 0.0003, 0.0541], ["Ga", 0.6666, 0.1668, 0.0541], ["Ga", 0.8336, 0.5005, 0.0537], ["Ga", 0.0003, 0.833, 0.0544], ["Ga", 0.9979, 0.3339, 0.0546], ["N", 0.0, 0.5, 0.0678], ["N", 0.1667, 0.8333, 0.0678], ["N", 0.0, 0.0, 0.0678], ["N", 0.1667, 0.3333, 0.0678], ["N", 0.3333, 0.6667, 0.0678], ["N", 0.3333, 0.1667, 0.0678], ["N", 0.5, 0.5, 0.0678], ["N", 0.6667, 0.8333, 0.0678], ["N", 0.5, 0.0, 0.0678], ["N", 0.6667, 0.3333, 0.0678], ["N", 0.8333, 0.6667, 0.0678], ["N", 0.8333, 0.1667, 0.0678], ["Ga", 0.0, 0.5, 0.1087], ["Ga", 0.1667, 0.8333, 0.1087], ["Ga", 0.0, 0.0, 0.1087], ["Ga", 0.1667, 0.3333, 0.1087], ["Ga", 0.3333, 0.6667, 0.1087], ["Ga", 0.3333, 0.1667, 0.1087], ["Ga", 0.5, 0.5, 0.1087], ["Ga", 0.6667, 0.8333, 0.1087], ["Ga", 0.5, 0.0, 0.1087], ["Ga", 0.6667, 0.3333, 0.1087], ["Ga", 0.8333, 0.6667, 0.1087], ["Ga", 0.8333, 0.1667, 0.1087], ["N", 0.1667, 0.6667, 0.1221], ["N", 0.3333, 1.0, 0.1221], ["N", 0.1667, 0.1667, 0.1221], ["N", 0.3333, 0.5, 0.1221], ["N", 0.5, 0.8333, 0.1221], ["N", 0.5, 0.3333, 0.1221], ["N", 0.6667, 0.6667, 0.1221], ["N", 0.8333, 1.0, 0.1221], ["N", 0.6667, 0.1667, 0.1221], ["N", 0.8333, 0.5, 0.1221], ["N", 0.0, 0.8333, 0.1221], ["N", 1.0, 0.3333, 0.1221], ["Ga", 0.1667, 0.6667, 0.1631], ["Ga", 0.3333, 1.0, 0.1631], ["Ga", 0.1667, 0.1667, 0.1631], ["Ga", 0.3333, 0.5, 0.1631], ["Ga", 0.5, 0.8333, 0.1631], ["Ga", 0.5, 0.3333, 0.1631], ["Ga", 0.6667, 0.6667, 0.1631], ["Ga", 0.8333, 1.0, 0.1631], ["Ga", 0.6667, 0.1667, 0.1631], ["Ga", 0.8333, 0.5, 0.1631], ["Ga", 0.0, 0.8333, 0.1631], ["Ga", 1.0, 0.3333, 0.1631], ["N", 0.0, 0.5, 0.1765], ["N", 0.1667, 0.8333, 0.1765], ["N", 0.0, 0.0, 0.1765], ["N", 0.1667, 0.3333, 0.1765], ["N", 0.3333, 0.6667, 0.1765], ["N", 0.3333, 0.1667, 0.1765], ["N", 0.5, 0.5, 0.1765], ["N", 0.6667, 0.8333, 0.1765], ["N", 0.5, 0.0, 0.1765], ["N", 0.6667, 0.3333, 0.1765], ["N", 0.8333, 0.6667, 0.1765], ["N", 0.8333, 0.1667, 0.1765], ["Ga", 0.0, 0.5, 0.2175], ["Ga", 0.1667, 0.8333, 0.2175], ["Ga", 0.0, 0.0, 0.2175], ["Ga", 0.1667, 0.3333, 0.2175], ["Ga", 0.3333, 0.6667, 0.2175], ["Ga", 0.3333, 0.1667, 0.2175], ["Ga", 0.5, 0.5, 0.2175], ["Ga", 0.6667, 0.8333, 0.2175], ["Ga", 0.5, 0.0, 0.2175], ["Ga", 0.6667, 0.3333, 0.2175], ["Ga", 0.8333, 0.6667, 0.2175], ["Ga", 0.8333, 0.1667, 0.2175], ["N", 0.1667, 0.6667, 0.2309], ["N", 0.3333, 1.0, 0.2309], ["N", 0.1667, 0.1667, 0.2309], ["N", 0.3333, 0.5, 0.2309], ["N", 0.5, 0.8333, 0.2309], ["N", 0.5, 0.3333, 0.2309], ["N", 0.6667, 0.6667, 0.2309], ["N", 0.8333, 1.0, 0.2309], ["N", 0.6667, 0.1667, 0.2309], ["N", 0.8333, 0.5, 0.2309], ["N", 0.0, 0.8333, 0.2309], ["N", 1.0, 0.3333, 0.2309], ["H", 0.3333, 1.0, 0.2522], ["H", 0.1667, 0.1667, 0.2522], ["H", 0.3333, 0.5, 0.2522], ["H", 0.5, 0.8333, 0.2522], ["H", 0.6667, 0.6667, 0.2522], ["H", 0.6667, 0.1667, 0.2522], ["H", 0.8333, 0.5, 0.2522], ["H", 0.0, 0.8333, 0.2522], ["H", 1.0, 0.3333, 0.2522], ["La", 0.1436, 0.9507, 0.8729], ["In", 0.1763, 0.162, 0.9429], ["O", 0.1009, 0.4237, 0.8084], ["O", 0.1974, 0.3386, 0.6249], ["O", 0.3246, 0.1661, 0.6241], ["O", 0.4434, 0.297, 0.7225], ["La", 0.1979, 0.2071, 0.8034], ["O", 0.86, 0.0212, 0.9093], ["O", 0.7922, 0.8233, 0.8305], ["O", 0.5163, 0.6764, 0.8583], ["O", 0.8395, 0.6524, 0.6271], ["O", 0.5065, 0.4996, 0.9624], ["La", 0.4096, 0.5528, 0.9261], ["In", 0.0196, 0.689, 0.9316], ["La", 0.0532, 0.2458, 0.8894], ["O", 0.0076, 0.5171, 0.9599], ["O", 0.2466, 0.128, 0.9043], ["O", 0.1522, 0.6831, 0.779], ["In", 0.4705, 0.8279, 0.6457], ["In", 0.3255, 0.9014, 0.7005], ["O", 0.336, 0.6484, 0.9622], ["In", 0.1876, 0.5198, 0.7039], ["O", 0.6441, 0.8012, 0.7764], ["La", 0.5906, 0.2327, 0.7426], ["O", 0.6411, 0.3003, 0.6776], ["O", 0.5262, 0.9263, 0.684], ["In", 0.6875, 0.0048, 0.934], ["In", 0.8554, 0.0384, 0.8381], ["In", 0.0458, 0.6714, 0.6532], ["O", 0.3418, 0.6383, 0.628], ["La", 0.2769, 0.5481, 0.7721], ["O", 0.6598, 0.2493, 0.8286], ["In", 0.8805, 0.3399, 0.8167], ["O", 0.5178, 0.4689, 0.6218], ["O", 0.9553, 0.8045, 0.903], ["O", 0.7348, 0.7865, 0.7098], ["O", 0.4556, 0.0643, 0.8752], ["O", 0.0282, 0.0064, 0.6812], ["O", 0.8166, 0.3153, 0.774], ["La", 0.894, 0.872, 0.7816], ["O", 0.8484, 0.684, 0.9604], ["O", 0.9618, 0.0119, 0.7413], ["O", 0.2133, 0.7894, 0.907], ["O", 0.9897, 0.347, 0.6844], ["In", 0.1544, 0.0146, 0.647], ["O", 0.3257, 0.0551, 0.6749], ["O", 0.4001, 0.6313, 0.7281], ["O", 0.2254, 0.8486, 0.8404], ["O", 0.6895, 0.8539, 0.961], ["O", 0.3908, 0.4472, 0.806], ["In", 0.9281, 0.5402, 0.7637], ["In", 0.6709, 0.1603, 0.8669], ["O", 0.5058, 0.0021, 0.9607], ["In", 0.6762, 0.5103, 0.9386], ["O", 0.0092, 0.5051, 0.6274], ["O", 0.2875, 0.3877, 0.8748], ["In", 0.4177, 0.3018, 0.8725], ["In", 0.5829, 0.7843, 0.8186], ["La", 0.6119, 0.4208, 0.8054], ["O", 0.1887, 0.5798, 0.86], ["O", 0.7023, 0.4764, 0.7545], ["La", 0.7289, 0.6664, 0.8716], ["La", 0.5977, 0.8728, 0.7326], ["O", 0.2802, 0.4094, 0.6861], ["In", 0.8455, 0.8524, 0.9344], ["O", 0.1594, 0.9872, 0.7902], ["In", 0.1306, 0.6454, 0.823], ["O", 0.8502, 0.1766, 0.6291], ["In", 0.3195, 0.5167, 0.8405], ["In", 0.0372, 0.3441, 0.6431], ["O", 0.3691, 0.7083, 0.8132], ["In", 0.9558, 0.8456, 0.7146], ["La", 0.5595, 0.5358, 0.719], ["O", 0.5124, 0.3676, 0.9113], ["O", 0.1735, 0.8301, 0.9616], ["La", 0.4688, 0.1508, 0.9268], ["O", 0.2144, 0.6993, 0.6815], ["O", 0.6616, 0.3316, 0.9608], ["O", 0.9642, 0.7408, 0.7522], ["O", 0.6459, 0.8301, 0.6275], ["O", 0.1679, 0.8427, 0.6278], ["O", 0.9171, 0.6956, 0.6811], ["In", 0.6827, 0.4763, 0.6485], ["O", 0.0508, 0.0934, 0.8541], ["O", 0.1897, 0.3, 0.7562], ["La", 0.2109, 0.1808, 0.715], ["O", 0.8338, 0.1778, 0.9606], ["O", 0.907, 0.5462, 0.812], ["O", 0.1782, 0.3399, 0.9318], ["O", 0.6587, 0.6688, 0.9156], ["O", 0.6341, 0.9754, 0.8411], ["O", 0.4985, 0.8374, 0.9148], ["La", 0.8044, 0.8163, 0.6578], ["La", 0.4217, 0.0458, 0.8183], ["O", 0.8824, 0.2353, 0.8544], ["O", 0.6617, 0.3122, 0.6235], ["O", 0.9778, 0.9718, 0.6245], ["O", 0.1804, 0.9444, 0.722], ["O", 0.332, 0.1687, 0.8386], ["O", 0.4712, 0.209, 0.7838], ["O", 0.4076, 0.9336, 0.7425], ["O", 0.066, 0.4746, 0.7403], ["O", 0.0083, 0.0, 0.9617], ["O", 0.5038, 0.0061, 0.6255], ["In", 0.8421, 0.3484, 0.9397], ["O", 0.9351, 0.1008, 0.7969], ["La", 0.3843, 0.8057, 0.8721], ["In", 0.338, 0.8154, 0.9428], ["In", 0.4845, 0.1636, 0.6463], ["O", 0.7048, 0.1851, 0.9106], ["O", 0.8426, 0.5078, 0.9147], ["La", 0.945, 0.2194, 0.7524], ["La", 0.7524, 0.1727, 0.676], ["In", 0.198, 0.8715, 0.7611], ["O", 0.7319, 0.1234, 0.7238], ["In", 0.3831, 0.4831, 0.6483], ["O", 0.3403, 0.1692, 0.9636], ["O", 0.5992, 0.4561, 0.8521], ["O", 0.5877, 0.5684, 0.6716]]}, "structure_after_r2scan": {"lattice_angstrom": [[9.567, 5.524, 0.0], [-9.567, 5.524, 0.0], [0.0, 0.0, 47.772]], "sites_fractional": [["Ga", 0.9993, 0.5002, 0.5882], ["Ga", 0.1656, 0.8335, 0.5886], ["Ga", 0.9933, 0.9947, 0.5863], ["Ga", 0.1697, 0.3309, 0.5859], ["Ga", 0.3314, 0.659, 0.588], ["Ga", 0.3299, 0.1669, 0.5852], ["Ga", 0.5036, 0.4959, 0.5851], ["Ga", 0.662, 0.8332, 0.5883], ["Ga", 0.4993, 0.0023, 0.5864], ["Ga", 0.666, 0.33, 0.5864], ["Ga", 0.8333, 0.6648, 0.5881], ["Ga", 0.8336, 0.1654, 0.5906], ["N", 0.1677, 0.6665, 0.5752], ["N", 0.3308, 0.9983, 0.5738], ["N", 0.161, 0.1619, 0.5728], ["N", 0.3361, 0.4984, 0.5732], ["N", 0.4946, 0.8308, 0.5746], ["N", 0.5, 0.3283, 0.5721], ["N", 0.6689, 0.6694, 0.5743], ["N", 0.828, 0.9993, 0.5744], ["N", 0.6696, 0.1648, 0.5741], ["N", 0.8333, 0.4986, 0.5742], ["N", 0.999, 0.8293, 0.5737], ["N", 0.0002, 0.3329, 0.5752], ["Ga", 0.1669, 0.667, 0.5337], ["Ga", 0.3326, 0.9992, 0.533], ["Ga", 0.1657, 0.1659, 0.5324], ["Ga", 0.3337, 0.5002, 0.5326], ["Ga", 0.4993, 0.8329, 0.5334], ["Ga", 0.5002, 0.3325, 0.5321], ["Ga", 0.6679, 0.668, 0.5333], ["Ga", 0.8323, 0.0005, 0.5335], ["Ga", 0.6679, 0.1665, 0.5333], ["Ga", 0.8336, 0.5003, 0.5333], ["Ga", 1.0, 0.8325, 0.5332], ["Ga", 0.9991, 0.3329, 0.5338], ["N", 0.0, 0.5, 0.5196], ["N", 0.1667, 0.8333, 0.5196], ["N", 0.0, 0.0, 0.5196], ["N", 0.1667, 0.3333, 0.5196], ["N", 0.3333, 0.6667, 0.5196], ["N", 0.3333, 0.1667, 0.5196], ["N", 0.5, 0.5, 0.5196], ["N", 0.6667, 0.8333, 0.5196], ["N", 0.5, 0.0, 0.5196], ["N", 0.6667, 0.3333, 0.5196], ["N", 0.8333, 0.6667, 0.5196], ["N", 0.8333, 0.1667, 0.5196], ["Ga", 0.0, 0.5, 0.4786], ["Ga", 0.1667, 0.8333, 0.4786], ["Ga", 0.0, 0.0, 0.4786], ["Ga", 0.1667, 0.3333, 0.4786], ["Ga", 0.3333, 0.6667, 0.4786], ["Ga", 0.3333, 0.1667, 0.4786], ["Ga", 0.5, 0.5, 0.4786], ["Ga", 0.6667, 0.8333, 0.4786], ["Ga", 0.5, 0.0, 0.4786], ["Ga", 0.6667, 0.3333, 0.4786], ["Ga", 0.8333, 0.6667, 0.4786], ["Ga", 0.8333, 0.1667, 0.4786], ["N", 0.1667, 0.6667, 0.4652], ["N", 0.3333, 1.0, 0.4652], ["N", 0.1667, 0.1667, 0.4652], ["N", 0.3333, 0.5, 0.4652], ["N", 0.5, 0.8333, 0.4652], ["N", 0.5, 0.3333, 0.4652], ["N", 0.6667, 0.6667, 0.4652], ["N", 0.8333, 1.0, 0.4652], ["N", 0.6667, 0.1667, 0.4652], ["N", 0.8333, 0.5, 0.4652], ["N", 0.0, 0.8333, 0.4652], ["N", 1.0, 0.3333, 0.4652], ["Ga", 0.1667, 0.6667, 0.4242], ["Ga", 0.3333, 1.0, 0.4242], ["Ga", 0.1667, 0.1667, 0.4242], ["Ga", 0.3333, 0.5, 0.4242], ["Ga", 0.5, 0.8333, 0.4242], ["Ga", 0.5, 0.3333, 0.4242], ["Ga", 0.6667, 0.6667, 0.4242], ["Ga", 0.8333, 1.0, 0.4242], ["Ga", 0.6667, 0.1667, 0.4242], ["Ga", 0.8333, 0.5, 0.4242], ["Ga", 0.0, 0.8333, 0.4242], ["Ga", 1.0, 0.3333, 0.4242], ["N", 0.0, 0.5, 0.4108], ["N", 0.1667, 0.8333, 0.4108], ["N", 0.0, 0.0, 0.4108], ["N", 0.1667, 0.3333, 0.4108], ["N", 0.3333, 0.6667, 0.4108], ["N", 0.3333, 0.1667, 0.4108], ["N", 0.5, 0.5, 0.4108], ["N", 0.6667, 0.8333, 0.4108], ["N", 0.5, 0.0, 0.4108], ["N", 0.6667, 0.3333, 0.4108], ["N", 0.8333, 0.6667, 0.4108], ["N", 0.8333, 0.1667, 0.4108], ["Ga", 0.0, 0.5, 0.3699], ["Ga", 0.1667, 0.8333, 0.3699], ["Ga", 0.0, 0.0, 0.3699], ["Ga", 0.1667, 0.3333, 0.3699], ["Ga", 0.3333, 0.6667, 0.3699], ["Ga", 0.3333, 0.1667, 0.3699], ["Ga", 0.5, 0.5, 0.3699], ["Ga", 0.6667, 0.8333, 0.3699], ["Ga", 0.5, 0.0, 0.3699], ["Ga", 0.6667, 0.3333, 0.3699], ["Ga", 0.8333, 0.6667, 0.3699], ["Ga", 0.8333, 0.1667, 0.3699], ["N", 0.1667, 0.6667, 0.3565], ["N", 0.3333, 1.0, 0.3565], ["N", 0.1667, 0.1667, 0.3565], ["N", 0.3333, 0.5, 0.3565], ["N", 0.5, 0.8333, 0.3565], ["N", 0.5, 0.3333, 0.3565], ["N", 0.6667, 0.6667, 0.3565], ["N", 0.8333, 1.0, 0.3565], ["N", 0.6667, 0.1667, 0.3565], ["N", 0.8333, 0.5, 0.3565], ["N", 0.0, 0.8333, 0.3565], ["N", 1.0, 0.3333, 0.3565], ["H", 0.3333, 1.0, 0.3351], ["H", 0.1667, 0.1667, 0.3351], ["H", 0.3333, 0.5, 0.3351], ["H", 0.5, 0.8333, 0.3351], ["H", 0.6667, 0.6667, 0.3351], ["H", 0.6667, 0.1667, 0.3351], ["H", 0.8333, 0.5, 0.3351], ["H", 0.0, 0.8333, 0.3351], ["H", 1.0, 0.3333, 0.3351], ["Ga", 0.0044, 0.508, 0.998], ["Ga", 0.1666, 0.8351, 0.9999], ["Ga", 0.9974, 0.9984, 0.0001], ["Ga", 0.1668, 0.3362, 0.0063], ["Ga", 0.3339, 0.6659, 0.0002], ["Ga", 0.3372, 0.1684, 0.0013], ["Ga", 0.503, 0.5011, 0.0], ["Ga", 0.6686, 0.8363, 0.9988], ["Ga", 0.5018, 0.0024, 0.9997], ["Ga", 0.6659, 0.3343, 0.9998], ["Ga", 0.836, 0.6707, 0.9991], ["Ga", 0.8327, 0.1672, 0.9989], ["N", 0.1687, 0.6685, 0.0136], ["N", 0.3346, 0.0004, 0.0137], ["N", 0.1664, 0.1677, 0.0133], ["N", 0.3357, 0.5006, 0.014], ["N", 0.5012, 0.8345, 0.013], ["N", 0.5019, 0.3353, 0.0142], ["N", 0.669, 0.6699, 0.013], ["N", 0.8348, 0.0037, 0.0135], ["N", 0.6675, 0.1686, 0.0133], ["N", 0.8347, 0.5024, 0.0126], ["N", 0.001, 0.8351, 0.0137], ["N", 0.9996, 0.3372, 0.0126], ["Ga", 0.1666, 0.6668, 0.054], ["Ga", 0.3337, 0.9992, 0.0542], ["Ga", 0.1664, 0.1652, 0.0549], ["Ga", 0.3355, 0.5018, 0.0551], ["Ga", 0.5008, 0.834, 0.0538], ["Ga", 0.501, 0.334, 0.0545], ["Ga", 0.6678, 0.6679, 0.0538], ["Ga", 0.8331, 0.0003, 0.054], ["Ga", 0.6663, 0.1668, 0.054], ["Ga", 0.8334, 0.5006, 0.0536], ["Ga", 0.9999, 0.8329, 0.0542], ["Ga", 0.9977, 0.3339, 0.0544], ["N", 0.0, 0.5, 0.0678], ["N", 0.1667, 0.8333, 0.0678], ["N", 0.0, 0.0, 0.0678], ["N", 0.1667, 0.3333, 0.0678], ["N", 0.3333, 0.6667, 0.0678], ["N", 0.3333, 0.1667, 0.0678], ["N", 0.5, 0.5, 0.0678], ["N", 0.6667, 0.8333, 0.0678], ["N", 0.5, 0.0, 0.0678], ["N", 0.6667, 0.3333, 0.0678], ["N", 0.8333, 0.6667, 0.0678], ["N", 0.8333, 0.1667, 0.0678], ["Ga", 0.0, 0.5, 0.1087], ["Ga", 0.1667, 0.8333, 0.1087], ["Ga", 0.0, 0.0, 0.1087], ["Ga", 0.1667, 0.3333, 0.1087], ["Ga", 0.3333, 0.6667, 0.1087], ["Ga", 0.3333, 0.1667, 0.1087], ["Ga", 0.5, 0.5, 0.1087], ["Ga", 0.6667, 0.8333, 0.1087], ["Ga", 0.5, 0.0, 0.1087], ["Ga", 0.6667, 0.3333, 0.1087], ["Ga", 0.8333, 0.6667, 0.1087], ["Ga", 0.8333, 0.1667, 0.1087], ["N", 0.1667, 0.6667, 0.1221], ["N", 0.3333, 1.0, 0.1221], ["N", 0.1667, 0.1667, 0.1221], ["N", 0.3333, 0.5, 0.1221], ["N", 0.5, 0.8333, 0.1221], ["N", 0.5, 0.3333, 0.1221], ["N", 0.6667, 0.6667, 0.1221], ["N", 0.8333, 1.0, 0.1221], ["N", 0.6667, 0.1667, 0.1221], ["N", 0.8333, 0.5, 0.1221], ["N", 0.0, 0.8333, 0.1221], ["N", 1.0, 0.3333, 0.1221], ["Ga", 0.1667, 0.6667, 0.1631], ["Ga", 0.3333, 1.0, 0.1631], ["Ga", 0.1667, 0.1667, 0.1631], ["Ga", 0.3333, 0.5, 0.1631], ["Ga", 0.5, 0.8333, 0.1631], ["Ga", 0.5, 0.3333, 0.1631], ["Ga", 0.6667, 0.6667, 0.1631], ["Ga", 0.8333, 1.0, 0.1631], ["Ga", 0.6667, 0.1667, 0.1631], ["Ga", 0.8333, 0.5, 0.1631], ["Ga", 0.0, 0.8333, 0.1631], ["Ga", 1.0, 0.3333, 0.1631], ["N", 0.0, 0.5, 0.1765], ["N", 0.1667, 0.8333, 0.1765], ["N", 0.0, 0.0, 0.1765], ["N", 0.1667, 0.3333, 0.1765], ["N", 0.3333, 0.6667, 0.1765], ["N", 0.3333, 0.1667, 0.1765], ["N", 0.5, 0.5, 0.1765], ["N", 0.6667, 0.8333, 0.1765], ["N", 0.5, 0.0, 0.1765], ["N", 0.6667, 0.3333, 0.1765], ["N", 0.8333, 0.6667, 0.1765], ["N", 0.8333, 0.1667, 0.1765], ["Ga", 0.0, 0.5, 0.2175], ["Ga", 0.1667, 0.8333, 0.2175], ["Ga", 0.0, 0.0, 0.2175], ["Ga", 0.1667, 0.3333, 0.2175], ["Ga", 0.3333, 0.6667, 0.2175], ["Ga", 0.3333, 0.1667, 0.2175], ["Ga", 0.5, 0.5, 0.2175], ["Ga", 0.6667, 0.8333, 0.2175], ["Ga", 0.5, 0.0, 0.2175], ["Ga", 0.6667, 0.3333, 0.2175], ["Ga", 0.8333, 0.6667, 0.2175], ["Ga", 0.8333, 0.1667, 0.2175], ["N", 0.1667, 0.6667, 0.2309], ["N", 0.3333, 1.0, 0.2309], ["N", 0.1667, 0.1667, 0.2309], ["N", 0.3333, 0.5, 0.2309], ["N", 0.5, 0.8333, 0.2309], ["N", 0.5, 0.3333, 0.2309], ["N", 0.6667, 0.6667, 0.2309], ["N", 0.8333, 1.0, 0.2309], ["N", 0.6667, 0.1667, 0.2309], ["N", 0.8333, 0.5, 0.2309], ["N", 0.0, 0.8333, 0.2309], ["N", 1.0, 0.3333, 0.2309], ["H", 0.3333, 1.0, 0.2522], ["H", 0.1667, 0.1667, 0.2522], ["H", 0.3333, 0.5, 0.2522], ["H", 0.5, 0.8333, 0.2522], ["H", 0.6667, 0.6667, 0.2522], ["H", 0.6667, 0.1667, 0.2522], ["H", 0.8333, 0.5, 0.2522], ["H", 0.0, 0.8333, 0.2522], ["H", 1.0, 0.3333, 0.2522], ["La", 0.136, 0.9528, 0.8725], ["In", 0.1698, 0.1618, 0.9427], ["O", 0.0902, 0.4276, 0.808], ["O", 0.1925, 0.3394, 0.6243], ["O", 0.3163, 0.1679, 0.6235], ["O", 0.4294, 0.3041, 0.7225], ["La", 0.1905, 0.2098, 0.8025], ["O", 0.8535, 0.0225, 0.9093], ["O", 0.7797, 0.8264, 0.8289], ["O", 0.5069, 0.6827, 0.8576], ["O", 0.8347, 0.653, 0.6273], ["O", 0.5023, 0.4992, 0.9622], ["La", 0.4006, 0.5488, 0.9261], ["In", 0.0136, 0.6886, 0.9311], ["La", 0.0448, 0.2457, 0.8888], ["O", 0.0041, 0.5166, 0.9596], ["O", 0.2389, 0.1307, 0.9038], ["O", 0.1435, 0.6883, 0.7784], ["In", 0.4642, 0.8321, 0.6451], ["In", 0.3147, 0.9062, 0.6998], ["O", 0.3311, 0.6477, 0.9622], ["In", 0.1722, 0.5238, 0.7038], ["O", 0.63, 0.8022, 0.7747], ["La", 0.5764, 0.2326, 0.7413], ["O", 0.6262, 0.3024, 0.6788], ["O", 0.5132, 0.9295, 0.6834], ["In", 0.6804, 0.005, 0.9339], ["In", 0.8457, 0.0419, 0.8371], ["In", 0.0311, 0.6675, 0.653], ["O", 0.3392, 0.6412, 0.6277], ["La", 0.2657, 0.5501, 0.7712], ["O", 0.6521, 0.2554, 0.8293], ["In", 0.8708, 0.3427, 0.8165], ["O", 0.5161, 0.4735, 0.6224], ["O", 0.9487, 0.8045, 0.9026], ["O", 0.726, 0.7935, 0.7091], ["O", 0.4479, 0.0657, 0.8755], ["O", 0.017, 0.0032, 0.6803], ["O", 0.8011, 0.3166, 0.7741], ["La", 0.8826, 0.8774, 0.7801], ["O", 0.8436, 0.6835, 0.96], ["O", 0.9543, 0.0179, 0.7403], ["O", 0.2069, 0.7896, 0.9071], ["O", 0.9699, 0.361, 0.6842], ["In", 0.1474, 0.0138, 0.6465], ["O", 0.317, 0.0623, 0.6748], ["O", 0.3836, 0.6297, 0.7265], ["O", 0.2182, 0.8524, 0.8399], ["O", 0.6866, 0.8562, 0.961], ["O", 0.3807, 0.4499, 0.8056], ["In", 0.9174, 0.5431, 0.7637], ["In", 0.6636, 0.1636, 0.867], ["O", 0.5002, 0.0025, 0.9606], ["In", 0.6717, 0.5107, 0.9377], ["O", 0.0087, 0.5048, 0.6274], ["O", 0.2803, 0.3921, 0.8749], ["In", 0.4107, 0.3061, 0.872], ["In", 0.5714, 0.7878, 0.8172], ["La", 0.6032, 0.4214, 0.805], ["O", 0.1814, 0.5848, 0.8597], ["O", 0.6893, 0.4799, 0.7547], ["La", 0.7194, 0.6745, 0.8706], ["La", 0.5842, 0.8769, 0.7308], ["O", 0.2398, 0.3996, 0.6822], ["In", 0.8402, 0.8529, 0.9341], ["O", 0.1471, 0.9898, 0.7894], ["In", 0.123, 0.6491, 0.8224], ["O", 0.8505, 0.1792, 0.6296], ["In", 0.3106, 0.5199, 0.8402], ["In", 0.0386, 0.3461, 0.6451], ["O", 0.3581, 0.7096, 0.8125], ["In", 0.9443, 0.8456, 0.714], ["La", 0.5578, 0.5436, 0.7206], ["O", 0.5046, 0.3676, 0.911], ["O", 0.1677, 0.8281, 0.9617], ["La", 0.463, 0.1525, 0.9265], ["O", 0.1984, 0.7031, 0.682], ["O", 0.6581, 0.3334, 0.9608], ["O", 0.9511, 0.7422, 0.7517], ["O", 0.6414, 0.8361, 0.6271], ["O", 0.1607, 0.8407, 0.6279], ["O", 0.8978, 0.6872, 0.6811], ["In", 0.6777, 0.4818, 0.6504], ["O", 0.0402, 0.0935, 0.8535], ["O", 0.1775, 0.3046, 0.7552], ["La", 0.1975, 0.1838, 0.7142], ["O", 0.8275, 0.1773, 0.9607], ["O", 0.8988, 0.5497, 0.8116], ["O", 0.1692, 0.339, 0.9321], ["O", 0.6523, 0.6693, 0.9152], ["O", 0.6224, 0.9801, 0.8393], ["O", 0.4916, 0.837, 0.9147], ["La", 0.7968, 0.8202, 0.657], ["La", 0.4159, 0.0491, 0.8181], ["O", 0.8739, 0.2369, 0.8543], ["O", 0.6601, 0.3175, 0.6248], ["O", 0.9714, 0.9709, 0.6239], ["O", 0.1678, 0.9453, 0.7212], ["O", 0.3242, 0.172, 0.8383], ["O", 0.4613, 0.2102, 0.7835], ["O", 0.4001, 0.9448, 0.7418], ["O", 0.0527, 0.4782, 0.7405], ["O", 0.0034, 0.9996, 0.9616], ["O", 0.4981, 0.0118, 0.6256], ["In", 0.8371, 0.3477, 0.9396], ["O", 0.9244, 0.1057, 0.7963], ["La", 0.3775, 0.808, 0.872], ["In", 0.3321, 0.8147, 0.9428], ["In", 0.476, 0.1697, 0.646], ["O", 0.6987, 0.1854, 0.9105], ["O", 0.8384, 0.5057, 0.9145], ["La", 0.932, 0.2237, 0.7521], ["La", 0.7431, 0.1811, 0.6748], ["In", 0.1866, 0.8749, 0.7603], ["O", 0.7196, 0.126, 0.723], ["In", 0.3754, 0.4833, 0.6481], ["O", 0.3337, 0.1685, 0.9634], ["O", 0.5904, 0.464, 0.8518], ["O", 0.571, 0.5658, 0.6728]]}, "definitions": "The barrier for holes is the channel's valence edge less the insulator's, and that for electrons is the insulator's conduction edge less the channel's. By our own rule, the glass's valence edge passes over one filled level for every 20 anions, which in oxides usually puts it 0.2 to 0.7 eV under the highest, and with nitrogen can put it further. Its conduction edge passes over up to as many empty levels that are spread over fewer than ten atoms.", "run_times": ["r²SCAN and HSE06 on the channel's crystal (4 atoms): 11 s on 16 vCPUs (Intel Xeon).", "melt, quench and vibrations of the glass with PET-MAD, 6 runs (105 atoms): 1,956 to 1,993 s each on 4 vCPUs (AMD EPYC).", "r²SCAN relaxation of the glass in the DFT code, 6 runs (105 atoms): 412 to 1,468 s each on 16 vCPUs (Intel Xeon).", "levels of the glass in the DFT code, once with HSE06 and twice with dielectric-dependent PBE0, 6 runs (105 atoms): 427 to 1,311 s each on 16 vCPUs (Intel Xeon).", "melt and quench of the insulator on the channel with PET-MAD, 10 runs (287 atoms): 978 to 1,679 s each on 16 vCPUs (AMD EPYC).", "r²SCAN relaxation of the stack in the DFT code, 10 runs (377 atoms): 494 to 1,819 s each on 16 vCPUs (Intel Xeon)."]}